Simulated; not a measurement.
{"series": "Permittivity and gap: rutile TiO₂ with 1 Ge for Ti in 8 formula units, as a (hkl) film at −2% biaxial strain", "what_changes": "the film's plane", "about": "These values are gathered from the members' own records, and the series may have further members that aren't given here. A pair of members is compared in the methods that have both. The methods disagree on it if two put it in opposite orders, each by more than any stated margin, and it's otherwise too close to tell if one is within that margin. Signs are counted likewise. A percentage is null where the mean size is within the margin. Agreement between methods doesn't show that they're right.", "quantities": [{"quantity": "1000 over the static permittivity normal to the film", "methods_and_checks": ["DFT in VASP at 0 K, in small ordered cells, from structures that the learned potential PET-MAD proposed. Each functional has its own relaxations. A ferroelectric cell's permittivity is that of one frozen domain. So a dopant or strain that makes it more polar can lower it here, and yet raise it at room temperature, by bringing the Curie point nearer. No such permittivity has a check against measurements. Of the checks against measurements that bear on such cells, r²SCAN+rVV10 passed 1 and missed 4, as the members' records say. It missed the check of changes with doping and alloying. A doped cell is one arrangement in one shape of cell, either of which can decide the sign of a change. Undoped rutile TiO₂ is much too soft here. Its permittivity in r²SCAN+rVV10 is about 270 along a and 440 along c, against a measured 90 and 167 at room temperature, and 115 and 251 at 4 K (Samara and Peercy). So it probably turns polar too readily with strain or dopants. In PBEsol even the stress-free crystal distorts, by its vibration at (½, ½, ¼), which the real one doesn't."], "members": [{"member": "(001)", "r²SCAN+rVV10": 7.6, "PBEsol": 6.2, "LDA": 7.9}, {"member": "(110)", "note": "Its own record lists a doubt.", "r²SCAN+rVV10": 13.7, "PBEsol": 15.3, "LDA": 14.1}], "agreement": {"margin": 0.4, "all methods": {"on_each_member's_sign": {"agree": 2, "disagree": 0}, "on_each_pair's_order": {"agree": 1, "disagree": 0}}, "PBEsol against r²SCAN+rVV10": {"on_each_member's_sign": {"agree": 2, "disagree": 0}, "on_each_pair's_order": {"agree": 1, "disagree": 0}, "mean_difference": 0.1, "mean_absolute_difference_as_percent_of_the_mean_size": 14.1, "mean_absolute_difference_in_changes_between_members_as_percent_of_their_mean_size": 49.2}, "LDA against r²SCAN+rVV10": {"on_each_member's_sign": {"agree": 2, "disagree": 0}, "on_each_pair's_order": {"agree": 1, "disagree": 0}, "mean_difference": 0.35, "mean_absolute_difference_as_percent_of_the_mean_size": 3.3, "mean_absolute_difference_in_changes_between_members_as_percent_of_their_mean_size": 1.6}}}, {"quantity": "1000 over the mean static permittivity", "methods_and_checks": ["DFT in VASP at 0 K, in small ordered cells, from structures that the learned potential PET-MAD proposed. Each functional has its own relaxations. A ferroelectric cell's permittivity is that of one frozen domain. So a dopant or strain that makes it more polar can lower it here, and yet raise it at room temperature, by bringing the Curie point nearer. No such permittivity has a check against measurements. Of the checks against measurements that bear on such cells, r²SCAN+rVV10 passed 1 and missed 4, as the members' records say. It missed the check of changes with doping and alloying. A doped cell is one arrangement in one shape of cell, either of which can decide the sign of a change. Undoped rutile TiO₂ is much too soft here. Its permittivity in r²SCAN+rVV10 is about 270 along a and 440 along c, against a measured 90 and 167 at room temperature, and 115 and 251 at 4 K (Samara and Peercy). So it probably turns polar too readily with strain or dopants. In PBEsol even the stress-free crystal distorts, by its vibration at (½, ½, ¼), which the real one doesn't."], "members": [{"member": "(001)", "r²SCAN+rVV10": 7.3, "PBEsol": 7.5, "LDA": 7.2}, {"member": "(110)", "note": "Its own record lists a doubt.", "r²SCAN+rVV10": 16.8, "PBEsol": 16.8, "LDA": 17.0}], "agreement": {"margin": 0.4, "all methods": {"on_each_member's_sign": {"agree": 2, "disagree": 0}, "on_each_pair's_order": {"agree": 1, "disagree": 0}}, "PBEsol against r²SCAN+rVV10": {"on_each_member's_sign": {"agree": 2, "disagree": 0}, "on_each_pair's_order": {"agree": 1, "disagree": 0}, "mean_difference": 0.1, "mean_absolute_difference_as_percent_of_the_mean_size": 0.8, "mean_absolute_difference_in_changes_between_members_as_percent_of_their_mean_size": 2.1}, "LDA against r²SCAN+rVV10": {"on_each_member's_sign": {"agree": 2, "disagree": 0}, "on_each_pair's_order": {"agree": 1, "disagree": 0}, "mean_difference": 0.05, "mean_absolute_difference_as_percent_of_the_mean_size": 1.2, "mean_absolute_difference_in_changes_between_members_as_percent_of_their_mean_size": 3.2}}}, {"quantity": "the permittivity between fields of ±1 MV/cm normal to the film", "methods_and_checks": ["DFT in VASP at 0 K, in small ordered cells, from structures that the learned potential PET-MAD proposed. Each functional has its own relaxations. Of the checks against measurements that bear on such cells, r²SCAN+rVV10 passed none and missed 1, as the members' records say. A doped cell is one arrangement in one shape of cell, either of which can decide the sign of a change."], "members": [{"member": "(001)", "r²SCAN+rVV10": 128.0, "PBEsol": 149.0, "LDA": 123.0}, {"member": "(110)", "note": "Its own record lists a doubt.", "r²SCAN+rVV10": 75.8, "PBEsol": 67.3, "LDA": 72.7}], "agreement": {"margin": 3.7, "all methods": {"on_each_member's_sign": {"agree": 2, "disagree": 0}, "on_each_pair's_order": {"agree": 1, "disagree": 0}}, "PBEsol against r²SCAN+rVV10": {"on_each_member's_sign": {"agree": 2, "disagree": 0}, "on_each_pair's_order": {"agree": 1, "disagree": 0}, "mean_difference": 6.25, "mean_absolute_difference_as_percent_of_the_mean_size": 14.5, "mean_absolute_difference_in_changes_between_members_as_percent_of_their_mean_size": 56.5}, "LDA against r²SCAN+rVV10": {"on_each_member's_sign": {"agree": 2, "disagree": 0}, "on_each_pair's_order": {"agree": 1, "disagree": 0}, "mean_difference": -4.05, "mean_absolute_difference_as_percent_of_the_mean_size": 4.0, "mean_absolute_difference_in_changes_between_members_as_percent_of_their_mean_size": 3.6}}}, {"quantity": "the gap, in eV", "methods_and_checks": ["DFT in VASP at 0 K, in small ordered cells, from structures that the learned potential PET-MAD proposed. Each functional has its own relaxations, but for the hybrids and any G₀W₀, which are on the r²SCAN+rVV10 structures. Of the checks against measurements that bear on such cells, HSE06 passed 1 and missed none, as the members' records say. A doped cell is one arrangement in one shape of cell, either of which can decide the sign of a change."], "members": [{"member": "(001)", "r²SCAN+rVV10": 2.25, "PBEsol": 1.87, "LDA": 1.82, "HSE06": 3.5, "dielectric-dependent hybrid": 3.12}, {"member": "(110)", "note": "Its own record lists a doubt.", "r²SCAN+rVV10": 2.32, "PBEsol": 1.94, "LDA": 1.88, "HSE06": 3.55, "dielectric-dependent hybrid": 3.28}], "agreement": {"margin": 0.02, "all methods": {"on_each_member's_sign": {"agree": 2, "disagree": 0}, "on_each_pair's_order": {"agree": 1, "disagree": 0}}, "PBEsol against r²SCAN+rVV10": {"on_each_member's_sign": {"agree": 2, "disagree": 0}, "on_each_pair's_order": {"agree": 1, "disagree": 0}, "mean_difference": -0.38, "mean_absolute_difference_as_percent_of_the_mean_size": 16.6, "mean_absolute_difference_in_changes_between_members_as_percent_of_their_mean_size": 0.0}, "LDA against r²SCAN+rVV10": {"on_each_member's_sign": {"agree": 2, "disagree": 0}, "on_each_pair's_order": {"agree": 1, "disagree": 0}, "mean_difference": -0.435, "mean_absolute_difference_as_percent_of_the_mean_size": 19.0, "mean_absolute_difference_in_changes_between_members_as_percent_of_their_mean_size": 14.3}, "HSE06 against r²SCAN+rVV10": {"on_each_member's_sign": {"agree": 2, "disagree": 0}, "on_each_pair's_order": {"agree": 1, "disagree": 0}, "mean_difference": 1.24, "mean_absolute_difference_as_percent_of_the_mean_size": 54.3, "mean_absolute_difference_in_changes_between_members_as_percent_of_their_mean_size": 28.6}, "dielectric-dependent hybrid against r²SCAN+rVV10": {"on_each_member's_sign": {"agree": 2, "disagree": 0}, "on_each_pair's_order": {"agree": 1, "disagree": 0}, "mean_difference": 0.915, "mean_absolute_difference_as_percent_of_the_mean_size": 40.0, "mean_absolute_difference_in_changes_between_members_as_percent_of_their_mean_size": 128.6}}}]}